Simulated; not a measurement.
{"formula": "Y2Rh2Ge", "space_group": "C2/c", "property": "band gap", "method": {"name": "HSE06, without phonons or spin–orbit coupling", "program": "dft", "known_error": "In our tests HSE06 closed several narrow gaps, of up to 0.3 eV, and an optical one of 0.75 eV. A zero can also be false where the real crystal has a lower symmetry."}, "values": {"band_gap_eV": 0.0}, "structure": {"cell": {"a": 9.912, "b": 5.386, "c": 7.635, "beta": 103.61}, "sites": [["Y", "8f", 0.1479, 0.1462, 0.1493], ["Rh", "8f", 0.1307, 0.368, 0.5018], ["Ge", "4e", 0, 0.6471, 0.25]], "relaxed_in": "r²SCAN", "starting_structure": "a calculated one from the Alexandria database"}, "ground_state": {"method": "r²SCAN", "program": "dft", "energy_above_hull_meV_per_atom": 42, "band_gap_eV": 0.0, "magnetic_order": "none"}, "run_times": {"this_property": ["HSE06 single point with band energies (10 atoms, 75 k-points, bands at 11 k-points): 3.0 min on 16 vCPUs (AMD EPYC)."]}}